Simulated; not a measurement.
{"formula": "ZrNiBi", "space_group": "F-43m", "property": "optical response and colour of a metal", "method": {"name": "r²SCAN", "program": "dft", "known_error": "In our tests on 21 metals, its reflectance near 633 nm missed the measured one by 4 percentage points in the median, but by 19 to 28 in copper, TiN and AuAl₂, and in an earlier test by 38 in VN."}, "notes": ["The spectrum is that of independent particles, without local fields or spin–orbit coupling. The free electrons' damping isn't calculated, but taken as 0.1 eV. The transitions between bands are smeared by 0.1 eV, and their lifetimes, which would smooth peaks and dips, are left out.", "A reflectance is a flat surface's at normal incidence, and the colour is that of its mirror reflection in daylight. They and ε are means over polarisations. The film is free-standing and has that mean ε, and the sunlight is AM1.5G. The sphere is far smaller than the wavelength, and a value for a range is a mean over photon energy.", "The lowest plasmon is taken as the first energy at which ε₁ rises through zero with an ε₂ under 2, or under 5 if that zero is sharp. The strongest peak of energy loss can lie far higher. Over 8 eV ε₁ often grazes zero, so the plasmon can be many eV wide, and another zero could have counted. Its energy hasn't been tested against measurement.", "The remaining notes are on the crystal's structure and ground state.", "A real form can lie above another if it is made at high pressure or temperature. DFT can also misrank two forms, as r²SCAN puts rutile above anatase, and hcp Co above bcc."], "values": {"unscreened_plasma_energy_of_free_electrons_eV": 4.22, "lowest_plasmon_eV": 16.23, "interband_onset_eV": null, "reflectance_percent": {"450 nm": 47, "550 nm": 47, "633 nm": 42, "650 nm": 41}, "permittivity_at_633_nm": {"ε1": 18, "ε2": 11}, "interband_ε2": {"0.5 eV": 9.0, "0.75 eV": 6.9, "1 eV": 6.8, "1.25 eV": 7.5, "1.5 eV": 5.2, "2 eV": 11, "3 eV": 18, "5 eV": 14}, "colour_CIELAB": {"L*": 74, "a*": -4, "b*": -1, "C*": 4}, "sunlight_absorbed_by_an_opaque_piece_percent": 55, "daylight_through_a_10_nm_film_percent": 24, "absorption_of_a_small_sphere_in_water_um2_per_um3": {"400 to 700 nm": 8.0, "700 to 1350 nm": 7.0}, "mean_interband_ε2_from_800_to_2500_nm": 7.0}, "structure": {"cell": {"a": 6.24}, "sites": [["Zr", "4a", 0, 0, 0], ["Ni", "4c", 0.25, 0.25, 0.25], ["Bi", "4b", 0.5, 0.5, 0.5]], "relaxed_in": "r²SCAN", "starting_structure": "a calculated one from the Materials Project"}, "ground_state": {"method": "r²SCAN", "program": "dft", "energy_above_hull_meV_per_atom": 87, "magnetic_order": "none"}, "notes_on_the_results": {"notes": ["The mean ε₁ first rises through zero at 1.02 eV, but with an ε₂ of 8.6 that is too damped to count as a plasmon. The lowest zero that is sharp, or has little loss, is the plasmon at 16.23 eV.", "Up to 8 eV, the mean ε₂ of the transitions between bands has local peaks of 22 at 3.3 eV and 16 at 4.6 eV. It is already over 1 at 0.3 eV, the lowest energy that is looked at, so no onset is given. A clear window, in which it stays under 1 just above the plasmon, is looked for only where the plasmon lies under 5 eV.", "Between 0.5 and 5 eV, a small sphere of it in water absorbs with its most prominent peak at 0.96 eV, where its cross-section for each volume is 12 μm² per μm³ and ε is −2.3 + 8.7i. By 5 eV that cross-section has risen further, to 37. The sphere's plasmon needs ε₁ near −3.5 and a small ε₂.", "The remaining notes are on the crystal's structure and ground state.", "Another structure of this formula, one from Alexandria in space group Pmma, lies 43 meV per atom below the crystal."]}, "run_times": {"this_property": ["r²SCAN single point with independent-particle optics (3 atoms, 1,024 k-points, 29 empty bands): 62 s on 4 vCPUs (AMD EPYC)."]}}